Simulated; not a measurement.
{"formula": "SrMnI4", "space_group": "C2/m", "property": "Bader charges", "method": {"name": "r²SCAN+U+rVV10 (U = 1.7 eV on Mn), with Bader's analysis of the density", "program": "our DFT code", "known_error": "In our tests on over 100 crystals, our DFT code's and VASP's mean charges of an element differed by 0.01 e in the median, and by about 0.3 e at most, in perchlorates, where our DFT code's match a calculation with all the electrons."}, "notes": ["A Bader charge is not an oxidation state: in a salt it's usually smaller, and in an alloy it also counts how the atoms share the space.", "Our own script averages the atoms' charges, and gives any maximum of the density on a bond between two like atoms of a non-metal or metalloid to those atoms.", "The values leave out spin–orbit coupling.", "The remaining notes are on the crystal's structure and ground state.", "In our tests on five chlorides and bromides, the gap in r²SCAN with a U was up to 1.5 eV too narrow.", "With spin–orbit coupling a gap in r²SCAN+U+rVV10 is usually too narrow, so it needn't be nearer the real one than the gap without.", "r²SCAN+U+rVV10 can choose the wrong magnetic order, or give one to a crystal that really has none."], "values": {"mean_charges_e": {"Sr": 1.52, "Mn": 1.23, "I": -0.69}, "mean_basin_volumes_Å3": {"Sr": 20.0, "Mn": 14.3, "I": 50.4}}, "structure": {"cell": {"a": 15.754, "b": 4.402, "c": 7.808, "beta": 118.48}, "sites": [["Sr", "2a", 0, 0, 0], ["Mn", "2d", 0, 0.5, 0.5], ["I", "4i", 0.1225, 0, 0.7614], ["I", "4i", 0.3728, 0, 0.6761]], "relaxed_in": "r²SCAN+U+rVV10 (U = 1.7 eV on Mn)", "starting_structure": "a calculated one from the Alexandria database"}, "ground_state": {"method": "r²SCAN+U+rVV10", "program": "our DFT code", "energy_above_hull_meV_per_atom": 43, "magnetic_order": "antiferromagnetic"}, "run_times": {"this_property": ["Our DFT code, r²SCAN+U+rVV10 single point with Bader charges (12 atoms, 120 k-points, spin-polarised): 57 s on 16 vCPUs (Intel Xeon)."]}}